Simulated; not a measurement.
{"formula": "Ag4Au7Ge", "space_group": "P-1", "property": "Bader charges", "method": {"name": "r²SCAN, with Bader's analysis of the density", "program": "our DFT code", "known_error": "In our tests on over 100 crystals, our DFT code's and VASP's mean charges of an element differed by 0.01 e in the median, and by about 0.3 e at most, in perchlorates, where our DFT code's match a calculation with all the electrons."}, "notes": ["Sites are numbered by element in the order of the structure's list, and are given only where an element's atoms differ by 0.05 e or more.", "A Bader charge is not an oxidation state: in a salt it's usually smaller, and in an alloy it also counts how the atoms share the space.", "Our own script averages the atoms' charges, and gives any maximum of the density on a bond between two like atoms of a non-metal or metalloid to those atoms.", "Electrons between the atoms, as in an electride, count as an atom's unless the density has a maximum there.", "The values leave out spin–orbit coupling."], "structure": {"cell": {"a": 5.18, "b": 5.692, "c": 8.18, "alpha": 110.88, "beta": 103.94, "gamma": 92}, "sites": [["Ag", "2i", 0.086, 0.9011, 0.3275], ["Ag", "2i", 0.0987, 0.4101, 0.3385], ["Au", "1a", 0, 0, 0], ["Au", "2i", 0.2484, 0.5627, 0.9888], ["Au", "2i", 0.4024, 0.337, 0.658], ["Au", "2i", 0.4019, 0.8362, 0.6527], ["Ge", "1d", 0.5, 0, 0]], "relaxed_in": "r²SCAN", "starting_structure": "a calculated one from the Alexandria database"}, "values": {"mean_charges_e": {"Ag": 0.24, "Au": -0.22, "Ge": 0.6}, "charges_of_unlike_sites_e": {"Au1": -0.3, "Au2": -0.2, "Au3": -0.18, "Au4": -0.26}, "mean_basin_volumes_Å3": {"Ag": 16.1, "Au": 19.6, "Ge": 15.0}}, "ground_state": {"method": "r²SCAN", "program": "our DFT code", "energy_above_hull_meV_per_atom": 68, "magnetic_order": "none"}, "run_times": {"this_property": ["Our DFT code, r²SCAN single point with Bader charges (12 atoms, 480 k-points): 51 s on 16 vCPUs (Intel Xeon)."]}}